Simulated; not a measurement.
{"formula": "FePdSbO6", "space_group": "P-31c", "property": "magnetocrystalline anisotropy and orbital moments", "method": {"name": "r²SCAN with spin–orbit coupling, in the projected form, by second variation, without the spins' canting", "program": "dft", "known_error": "On insulators with first-row d³ or high-spin d⁵ ions in our tests, it missed the measured anisotropy by up to 0.35 meV per magnetic atom. On eight of those in the DFT code, second variation missed by up to 0.13 meV, which was half of that crystal's measured value, and gave the wrong sign for one with a tiny anisotropy. r²SCAN has no unique form for spins that can tilt. On 60 random magnets with small cells, in the DFT code but with older PAW data and coarser k-meshes, the spin–orbit part in its multicollinear form, which we trust less, differed from the projected form's by a median of 21%, and had the other sign for 6."}, "notes": ["In the calculated order, spins are opposed in all of the Fe–Fe pairs at 4.36 Å and in none at 5.09 Å. The real crystal's pattern can be another.", "The anisotropy is for 0 K, and includes the dipolar energy. We haven't tested the orbital moments against measurements.", "The remaining notes are on the crystal's structure and ground state.", "In our tests on oxides, the gap in r²SCAN with a U missed measured ones by 0.5 eV on average, and was about as often too wide as too narrow.", "r²SCAN+U can choose the wrong magnetic order, or give one to a crystal that really has none."], "caution": "Some of these results are doubtful; see the notes after them.", "values": {"anisotropy_constant_MJ_per_m3": -0.48, "anisotropy_energy_meV_per_magnetic_atom": -0.29, "easy_plane_at_right_angles_to": "c", "direction_is_clear_of_the_known_error": false, "orbital_moments_μB": {"spins along c": {"Fe": 0.015}, "spins along [1 −1 0]": {"Fe": 0.02}}}, "structure": {"cell": {"a": 5.09, "c": 8.726}, "sites": [["Fe", "2b", 0, 0, 0], ["Pd", "2c", "1/3", "2/3", 0.25], ["Sb", "2d", "2/3", "1/3", 0.25], ["O", "12i", 0.001, 0.3402, 0.6275]], "relaxed_in": "r²SCAN+U (U = 2.5 eV on Fe)", "starting_structure": "a calculated one from the Alexandria database"}, "ground_state": {"method": "r²SCAN+U", "program": "dft", "energy_above_hull_meV_per_atom": 60, "magnetic_order": "antiferromagnetic"}, "notes_on_the_results": {"notes": ["Spin–orbit coupling is added to the collinear state by second variation. In r²SCAN the spin moments within atomic spheres are Fe ±3.94, O ±0.08 μB. This calculation leaves out the U, so its moments and gap differ from the ground state's. Without spin–orbit coupling, and on a rough k-mesh, the gap is about 1.4 eV.", "The spins come out lying in the plane at right angles to c. Along c they cost 0.291 meV per magnetic atom more, so K = −0.48 MJ/m³. In our tests on insulators semilocal functionals have missed by as much as this K, so which direction is easiest is in some doubt.", "In meV per magnetic atom, the energy along [1 −1 0] less that along c is made of −0.208 from spin–orbit coupling in second variation and −0.083 from the dipolar fields between the atoms (without a sample's shape). Half the change in each element's spin–orbit energy is Fe −0.149, Pd −0.032, Sb +0.001, O −0.026. That splits what two elements cause together equally between them, and would add up to the first part if second order were exact.", "Orbital moments are means over a site's atoms, projected on orthogonalised (Löwdin) atomic orbitals, in second variation, and positive where parallel to the atom's spin.", "The dipolar part is summed over the spin density of the run without spin–orbit coupling. It leaves out each atom's field on itself, taking an atom to be all the points that lie nearest to it. With touching spheres as the atoms, it would be −0.082 meV per magnetic atom, in place of −0.083.", "In its projected form, r²SCAN sees the spin density only along the direction that is being tested, so a tilt of the spins away from that direction has no exchange field. Symmetry lets the spins cant when they lie along some of these directions. The projected form leaves out the energy of that canting, which can exceed the whole anisotropy, and reverse its sign. Second variation in the multicollinear form, which includes canting but can also give an ion a false anisotropy, above all one of spin ½, would make the whole energy along [1 −1 0] less that along c −0.383 meV per magnetic atom, in place of −0.291.", "The finest k-mesh has 384 points, with a smearing of 0.05 eV. The directions are compared by their free energies at that smearing. The PAW data and the cutoff, of 594 eV, are the defaults of the DFT code."]}, "run_times": {"this_property": ["r²SCAN single point (18 atoms, 48 k-points, spin-polarised): 14 s on 4 vCPUs (Intel Xeon).", "NumPy and SciPy, dipolar sum over the spin density: 12 s on 4 vCPUs (Intel Xeon).", "r²SCAN single point with force-theorem magnetic anisotropy, continued from the converged state, 2 runs (18 atoms, 48 k-points, 384-point k-mesh for the non-self-consistent bands, spin-polarised): 92 s to 2.3 min each on 4 vCPUs (Intel Xeon).", "Together these used 17 vCPU-minutes."]}}